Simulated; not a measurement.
{"formula": "MnCl2·H2O", "space_group": "Pnma", "property": "vacancy", "of": {"defect": "Mn vacancy", "charge": 0}, "method": {"name": "r²SCAN+U+rVV10 (U = 1.7 eV on Mn) supercell, relaxed in a fixed cell", "program": "dft"}, "notes": ["It is in an antiferromagnetic supercell of 96 atoms that repeats every 11.6 Å.", "With a U, the energy of elemental Mn has a shift that is fitted to measured formation enthalpies.", "In the compound the chemical potential of Mn is at most its element's, and wherever it is lower, the vacancy costs less by as much.", "Only the neutral defect was calculated, though in a crystal with a gap a charged one may cost less.", "The remaining notes are on the crystal's structure and ground state.", "In our tests on five chlorides and bromides, the gap in r²SCAN with a U was up to 1.5 eV too narrow.", "r²SCAN+U+rVV10 can choose the wrong magnetic order, or give one to a crystal that really has none."], "caution": "The crystal's structure or ground state is in some doubt; see the notes after the results.", "structure": {"cell": {"a": 8.957, "b": 3.669, "c": 11.35}, "sites": [["Mn", "4c", 0.1835, 0.25, 0.0193], ["O", "4c", 0.34, 0.25, 0.1571], ["H", "4c", 0.3139, 0.25, 0.2402], ["H", "4c", 0.448, 0.25, 0.1494], ["Cl", "4c", 0.1856, 0.25, 0.4084], ["Cl", "4c", 0.4657, 0.25, 0.6287]], "relaxed_in": "r²SCAN+U+rVV10 (U = 1.7 eV on Mn)", "starting_structure": "a measured one, of the deuterated compound, from the Crystallography Open Database"}, "values": {"formation_energy_with_its_atom_put_in_its_element_eV": 5.49, "element_as": "Mn's fitted energy", "change_of_net_moment_muB": 7.0}, "ground_state": {"method": "r²SCAN+U+rVV10", "program": "dft", "energy_above_hull_meV_per_atom": 0, "magnetic_order": "antiferromagnetic", "kind_of_order_is_decided_in_this_method": false}, "notes_on_the_results": {"notes": ["Relaxing moves the nearest atoms: 1 O by 0.18 Å outwards; 2 Cl by between 0.07 Å inwards and 0.05 Å outwards. That counts only the distance from the site, and the whole move is up to 0.71 Å. The distances that shorten by 0.4 Å or more, to under 3.6 Å, are 1 H–O from 3.80 to 1.50 Å, 1 Cl–O from 3.37 to 2.95 Å, 1 O–O from 3.67 to 2.54 Å, 3 Cl–H from 3.50 to 2.76 Å, 1 Cl–H from 3.35 to 2.93 Å, 1 Cl–H from 4.14 to 2.94 Å and 8 more, which may include new bonds. Further out, 2 H move by 1.4 to 1.8 Å.", "The crystal's gap in r²SCAN+U+rVV10 is 4.12 eV, and the vacancy leaves 2.0 empty states in it, about 0.5 eV above the valence band, and 8.0 empty states in it, about 3.1 eV above the valence band (from 2.9 to 3.3 eV in this cell), and 2.0 empty states in it, about 3.7 eV above the valence band.", "If Mn's charge in the crystal is +2, as was assumed, its vacancy leaves two holes. A U can hold them on single atoms, so relaxations were started with them on chosen atoms, and with none chosen. In the lowest, they go partly to 1 Mn at 3.7 Å and 1 Mn at 3.8 Å from the empty site. The moment within those atoms' spheres is 3.5 μB, against 4.2 in the crystal. Of the four starts, one ended in that state. The start on 2 Mn at 3.7 Å ended with them partly on 2 Mn at 3.7 Å, 0.51 eV higher. The start on 1 Mn at 6.0 Å and 1 Mn at 6.1 Å ended with them partly on 1 Mn at 3.7 Å and 1 Mn at 3.8 Å, 0.09 eV higher. The start with none chosen ended with them partly on 2 Mn at 3.7 Å, 0.51 eV higher. No start put a lone hole on a single anion. Other placements may be lower.", "A learned potential (PET-OMat) gave DFT its first guess. It also pushed the atoms around this vacancy to look for other minima, and the lowest that it reached in that way led DFT to the same energy as another starting structure. Two further starting structures for DFT had a new bond between two of the vacancy's anions. Those gave no clearly lower form. Also relaxed: the same site from a starting structure with bonded anions, 0.03 eV higher (its largest move is H's 1.70 Å); the same site from a starting structure with bonded anions, 0.09 eV higher (its largest move is H's 1.75 Å).", "The remaining notes are on the crystal's structure and ground state.", "The magnetic order is undecided, since the lowest states are too close to rank with confidence.", "The gap depends on the order: in r²SCAN+U+rVV10 and on the same k-points, another state, with a net moment of 5.0 μB per formula unit, has a gap that is 0.05 eV narrower."]}, "run_times": {"this_property": ["The learned potential PET-OMat, relaxations of a supercell with a vacancy (95 atoms, 1 defect position): 3.9 min on 16 vCPUs (Intel Xeon).", "r²SCAN+U+rVV10 relaxation in a fixed cell, 15 runs (9 k-points, spin-polarised): from 3.3 min (96 atoms, 10 steps) to 12 min (95 atoms, 30 steps) on 16 vCPUs, summing to 1.9 h.", "r²SCAN+U+rVV10 single point, 6 runs (spin-polarised): from 13 s (24 atoms, 36 k-points) to 2.1 min (96 atoms, 16 k-points) on 16 vCPUs (AMD EPYC), summing to 8.3 min.", "Together these used 34 vCPU-hours.", "Its runs, timed or not, include those on the perfect crystal, but not any shared ones behind its element's energy."]}}